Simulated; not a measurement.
{"what": "The passage of one Ir atom through monolayer 1T-PtSe₂ with one Pt vacancy.", "series": ["Metals through monolayer 1T-PtSe₂ with one Pt vacancy (the metal changes)", "Ir through openings in monolayer 1T-PtSe₂ (the opening changes)", "Ir through sheets with one metal vacancy (the sheet changes)"], "method": "Plane-wave PAW DFT in our DFT code, with a smooth cutoff about 570 eV, Gaussian smearing of 0.01 eV, a dipole correction and a search for lower electronic states at each minimum and top. Structures, and every value that names no other method, are from r²SCAN+rVV10 on Γ alone, at its own lattice constant. The values of HSE06+rVV10, rev-vdW-DF2, RPBE are single points at those structures, and not their own minima or saddles. HSE06's rVV10 has our DFT code's own fitted damping. RPBE has no dispersion. Each value under energies includes the change that r²SCAN+rVV10 gave on a Γ-centred 3×3 k-mesh. The periodic cell is neutral, with one guest, and the sheet free-standing, with no substrate, metal film or field. Energies are static, with no zero-point or thermal terms, and with collinear spin and no spin–orbit coupling.", "search": "The learned potential PET-MAD-S 1.6 proposed the structures: it dropped the atom on up to ten spots of each face (or of one, where they're alike) and put it at 16 random places in the sheet, all within 2.7 Å of the defect's middle, and relaxed 6 ways through, of which 1 had its minima relaxed in DFT. The minima and tops given here were then relaxed in r²SCAN+rVV10, with every atom free and the cell fixed, the tops by a climbing elastic band. The atom was also dropped into the widest channel, and straight over the potential's best landing, in r²SCAN+rVV10 itself. The path is the lowest over all those hops, which may be joined through copies by symmetry. Hops that looked far lower than the highest weren't climbed. No path was tried on which the atom stays behind in place of one of the sheet's, so a lower route may exist. In the empty opening one Se has moved into the Pt site. If no minimum had that Se back and the guest on that site, one was started so.", "lab_check": "The barriers are unchecked, as we found no measured one for a metal's passage through a known opening. Against related measurements, mostly on supported sheets or bulk crystals, r²SCAN+rVV10 missed two of our marks. Taking a top under the free atom's energy plus 0.3 eV as passable, it gave 4 of 5 reported outcomes (3 of them inferred with DFT's help), but not the only one that was blocked, Au at bilayer silica. For K on graphene it gave a binding 46% (0.46 eV) stronger, and a height just over 7% lower, than those on graphite, against marks of 25% and 7%. It met our marks on 6 bond lengths in graphene's holes (1.2% off on average; 4 are EXAFS fits of N-doped carbon powders) and on adatoms' sites and magnetism (5 of 6 right, but not Co's site).", "known_errors": "The search can miss a lower path or minimum. A second one, with other random starts and twice the effort, moved 5 of 58 random cases' barriers by over 0.1 eV: one down by 0.4 eV (53%), and four up by 8 to 14%. Another learned potential led DFT to a barrier over 0.1 eV lower in 2 of 27 (by 4 to 5%), and to such a deeper minimum in 1 of 28 (by 7% of its binding). Cells about twice as large moved 10 barriers by 0.05 eV on average (1.5% of their mean, but 45% of the smallest), and their binding energies by up to 7%, though the cases that depend most on the k-mesh weren't among them. In 4 cases VASP, on the same structures, differed by up to 0.02 eV in the barrier (at most 8%) and up to 0.13 eV in the binding energy (29% of that one).", "definitions": "A minimum counts if the guest has pulled none of the sheet's atoms from its place and lies within 3.5 Å of the defect's axis, or else only where no other was found. A landing is the lowest such one that an atom dropped from that side relaxed into, which can lie within the sheet, or at which the proposed paths stopped at over 1.8 Å from the middle on that side, if the way from there has the same top. A barrier is the path's top over that landing, so it leaves out the energy to get away again afterwards. The binding energy is the free atom's and the empty sheet's, less that of the deepest minimum that counts, which needn't lie on the path. A height is over the sheet's middle plane, as that lies about the atom. The solid metal is fcc Ir. Here the atoms also count as in their places if all are within 1 Å of their sites in the perfect lattice, though moves and changed bonds count from the rebuilt empty opening.", "doubts": ["Some of these results are doubtful; see the notes after them."], "empty_sheet": {"cell": "Se32Pt15", "unstrained_lattice_constant_A": 3.684, "faces_are_alike": false, "widest_straight_channel_radius_to_the_nuclei_A": 1.81, "cell_moment_muB": {"r²SCAN+rVV10": 0.0, "HSE06+rVV10": 0.0, "rev-vdW-DF2": 0.0, "RPBE": 0.0}, "highest_filled_and_lowest_empty_level_from_the_upper_vacuum_eV": {"r²SCAN+rVV10": [-5.44, -4.6], "HSE06+rVV10": [-5.63, -4.49]}, "about": "This is the lowest form that was found from starts near the plain cut. One whose atoms have hopped to other sites could be lower.", "largest_move_as_the_opening_relaxed_A": 2.25, "rebuilt": "Its lowest form that was found, which is used here, has moved one Se from a height of -1.3 to -0.2 Å."}, "free_atom_moment_muB": {"r²SCAN+rVV10": 3.0, "HSE06+rVV10": 3.0, "rev-vdW-DF2": 3.0, "RPBE": 3.0}, "outcome": "A trap lies on the path, out of which the atom has to climb about 3.8 eV in r²SCAN+rVV10, more than the barrier from above. On the way from below the atom meets a trap, out of which it has to climb about 3.9 eV in r²SCAN+rVV10, more than the barrier from that side. The highest hop stays outside the sheet, on one face, so the crossing itself is easier than the barrier.", "energies": {"barrier_from_above_eV": {"r²SCAN+rVV10": 0.09, "HSE06+rVV10": 0.22, "rev-vdW-DF2": 0.06, "RPBE": 0.09}, "barrier_from_below_eV": {"r²SCAN+rVV10": 1.87, "HSE06+rVV10": 2.12, "rev-vdW-DF2": 1.56, "RPBE": 1.56}, "binding_energy_eV": {"r²SCAN+rVV10": 10.17, "HSE06+rVV10": 10.26, "rev-vdW-DF2": 9.74, "RPBE": 8.62}, "top_over_the_free_atom_eV": {"r²SCAN+rVV10": -5.75, "HSE06+rVV10": -5.63, "rev-vdW-DF2": -5.83, "RPBE": -4.86}, "top_over_the_deepest_minimum_eV": {"r²SCAN+rVV10": 4.42, "HSE06+rVV10": 4.63, "rev-vdW-DF2": 3.91, "RPBE": 3.76}, "deepest_minimum_over_the_solid_metal_eV": {"r²SCAN+rVV10": -2.59}, "top_over_the_solid_metal_eV": {"r²SCAN+rVV10": 1.83}}, "landing_from_above": {"height_A": 1.6, "nearest_neighbours_A": {"Se": [2.29, 2.4, 2.41, 2.54, 2.67]}, "guest_hirshfeld_moment_muB": 0.0, "guest_bader_charge_e": 0.19, "sheet_bonds_opened": ["Se–Se from 2.61 to 3.63 Å", "Se–Se from 2.60 to 3.40 Å", "Pt–Se from 2.51 to 3.68 Å"], "largest_move_of_a_sheet_atom_A": 1.15, "cell_moment_muB": {"r²SCAN+rVV10": 1.0, "HSE06+rVV10": 1.0, "rev-vdW-DF2": 1.0, "RPBE": 1.0}, "highest_filled_and_lowest_empty_level_from_the_upper_vacuum_eV": {"r²SCAN+rVV10": [-5.27, -4.64], "HSE06+rVV10": [-5.51, -4.49]}}, "landing_from_below": {"height_A": 0.18, "nearest_neighbours_A": {"Se": [2.38, 2.46, 2.46, 2.49, 2.49]}, "guest_hirshfeld_moment_muB": 0.12, "guest_bader_charge_e": 0.2, "sheet_bonds_opened": ["Se–Se from 2.68 to 3.88 Å", "Se–Se from 2.68 to 3.88 Å"], "largest_move_of_a_sheet_atom_A": 2.69, "cell_moment_muB": {"r²SCAN+rVV10": 1.0, "HSE06+rVV10": 1.0, "rev-vdW-DF2": 1.0, "RPBE": 1.0}, "highest_filled_and_lowest_empty_level_from_the_upper_vacuum_eV": {"r²SCAN+rVV10": [-5.51, -5.23], "HSE06+rVV10": [-5.74, -5.16]}}, "deepest_minimum": {"height_A": 0.0, "nearest_neighbours_A": {"Se": [2.47, 2.47, 2.5, 2.51, 2.53, 2.53]}, "guest_hirshfeld_moment_muB": 0.32, "guest_bader_charge_e": 0.32, "sheet_bonds_opened": ["Se–Se from 2.60 to 3.38 Å", "Se–Se from 2.61 to 5.01 Å", "Se–Se from 2.68 to 3.67 Å", "Se–Se from 2.68 to 3.71 Å", "Se–Se from 2.60 to 3.38 Å"], "sheet_bonds_made": ["Pt–Se from 3.55 to 2.50 Å", "Pt–Se from 3.55 to 2.51 Å"], "largest_move_of_a_sheet_atom_A": 2.25, "cell_moment_muB": {"r²SCAN+rVV10": 1.0, "HSE06+rVV10": 1.0, "rev-vdW-DF2": 1.0, "RPBE": 1.0}, "highest_filled_and_lowest_empty_level_from_the_upper_vacuum_eV": {"r²SCAN+rVV10": [-5.86, -5.6], "HSE06+rVV10": [-6.06, -5.54]}}, "top_of_the_path": {"nearest_neighbours_A": {"Se": [2.28, 2.39, 2.4, 2.47]}, "guest_hirshfeld_moment_muB": 0.09, "guest_bader_charge_e": 0.17, "sheet_bonds_opened": ["Se–Se from 2.60 to 3.10 Å", "Se–Se from 2.61 to 3.62 Å", "Se–Se from 2.60 to 3.46 Å", "Pt–Se from 2.51 to 3.25 Å"], "largest_move_of_a_sheet_atom_A": 0.78, "cell_moment_muB": {"r²SCAN+rVV10": 1.0, "HSE06+rVV10": 1.0, "rev-vdW-DF2": 1.0, "RPBE": 1.0}, "highest_filled_and_lowest_empty_level_from_the_upper_vacuum_eV": {"r²SCAN+rVV10": [-5.2, -4.72], "HSE06+rVV10": [-5.44, -4.56]}, "energy_of_bending_the_sheet_alone_eV": 2.38}, "path": {"about": "From above to below, in r²SCAN+rVV10, without the finer mesh. Energies count from the landing from above, and the images' include the smearing's entropy.", "steps": [{"minimum_eV": 0.0, "height_A": 1.6, "nearest_neighbours_A": {"Se": [2.29, 2.4, 2.41, 2.54, 2.67]}}, {"hop": "climbed", "top_eV": 0.1, "images_height_A": [1.6, 1.61, 1.64, 1.7, 1.57], "images_eV": [0.0, 0.1, -0.61, -1.15, -1.32], "images_cell_moment_muB": [1.0, 1.0, 1.0, 1.0, 1.0]}, {"minimum_eV": -1.32, "height_A": 1.57, "nearest_neighbours_A": {"Se": [2.27, 2.36, 2.36, 2.43]}}, {"hop": "climbed", "top_eV": -1.3, "images_height_A": [1.57, 1.43, 0.42, 0.11, 0.15, -0.02, -0.05, -0.03, 0.0], "images_eV": [-1.32, -1.3, -1.55, -1.82, -1.75, -1.77, -2.35, -3.33, -3.79], "images_cell_moment_muB": [1.0, 1.0, 1.0, 1.0, 1.0, 1.0, 1.0, 1.0, 1.0], "its_dips_relaxed": [{"minimum_eV": -1.82, "height_A": 0.09, "nearest_neighbours_A": {"Se": [2.41, 2.45, 2.45, 2.49, 2.51]}}]}, {"minimum_eV": -3.79, "height_A": 0.0, "nearest_neighbours_A": {"Se": [2.47, 2.47, 2.5, 2.51, 2.53, 2.53]}}, {"hop": "climbed", "top_eV": 0.02, "images_height_A": [0.0, 0.05, -0.1, -0.12, -0.24, -0.34, 0.02, 0.17, 0.32], "images_eV": [-3.79, -3.65, -2.31, -0.82, 0.02, -0.41, -0.75, -0.97, -1.26], "images_cell_moment_muB": [1.0, 1.0, 1.0, 1.0, 1.0, 1.0, 1.0, 1.0, 1.0]}, {"minimum_eV": -1.26, "height_A": 0.32, "nearest_neighbours_A": {"Se": [2.38, 2.41, 2.42, 2.49, 2.51]}}, {"hop": "climbed", "top_eV": -0.94, "images_height_A": [0.32, 0.43, 0.34, 0.23, 0.18], "images_eV": [-1.26, -1.11, -0.94, -1.28, -1.47], "images_cell_moment_muB": [1.0, 1.0, 1.0, 1.0, 1.0]}, {"minimum_eV": -1.47, "height_A": 0.18, "nearest_neighbours_A": {"Se": [2.38, 2.46, 2.46, 2.49, 2.49]}}], "crosses_this_far_from_the_axis_A": 0.2}, "structures": {"about": "Cartesian positions in Å, from r²SCAN+rVV10, of the guest and of 24 of the sheet's atoms about its way.", "cell": [[14.737, 0.0, 0.0], [-7.368, 12.763, 0.0], [0.0, 0.0, 17.0]], "empty": ["Se 1.89 -1.15 1.36", "Se 0.00 -0.21 -0.15", "Pt -1.84 3.14 -0.05", "Se 0.00 2.02 1.21", "Se -1.96 1.08 -1.46", "Se -1.82 5.26 1.28", "Se -3.68 4.21 -1.35", "Pt 1.82 -3.24 0.06", "Pt 3.67 -0.04 -0.03", "Se 3.62 -2.17 -1.35", "Pt 1.84 3.14 -0.05", "Se 3.67 2.09 1.30", "Se 1.96 1.08 -1.46", "Se 1.82 5.26 1.28", "Se 0.00 4.22 -1.39", "Se -5.50 -1.11 1.29", "Pt -3.67 -0.04 -0.03", "Se -1.89 -1.15 1.36", "Se -3.62 -2.17 -1.35", "Se -3.67 2.09 1.30", "Se -5.51 1.01 -1.34", "Pt -1.82 -3.24 0.06", "Se 0.00 -4.28 1.34", "Se -1.82 -5.30 -1.30"], "landing_from_above": ["Ir -0.45 0.22 1.41", "Se 1.73 -1.07 1.46", "Se -0.08 -0.20 -0.81", "Pt -1.72 3.16 0.07", "Se 0.23 2.52 1.57", "Se -1.98 1.14 -1.49", "Se -1.82 5.29 1.32", "Se -3.66 4.13 -1.24", "Pt 1.75 -3.22 0.10", "Pt 3.58 0.00 -0.01", "Se 3.53 -2.14 -1.29", "Pt 1.88 3.22 -0.12", "Se 3.69 2.15 1.26", "Se 1.94 1.16 -1.49", "Se 1.87 5.31 1.21", "Se -0.03 4.28 -1.40", "Se -5.52 -1.11 1.30", "Pt -3.62 -0.13 0.06", "Se -2.11 -1.52 1.57", "Se -3.68 -2.19 -1.38", "Se -2.74 1.56 1.72", "Se -5.45 1.03 -1.24", "Pt -1.87 -3.36 -0.01", "Se -0.05 -4.34 1.31", "Se -1.80 -5.35 -1.45"], "landing_from_below": ["Ir 0.00 -0.31 0.23", "Se 1.95 -1.36 1.30", "Se 0.00 0.70 2.38", "Pt -1.84 3.19 0.03", "Se 0.00 2.88 1.68", "Se -1.68 0.93 -1.12", "Se -1.89 5.40 1.23", "Se -3.67 4.13 -1.42", "Pt 1.84 -3.32 -0.14", "Pt 3.67 -0.09 -0.02", "Se 3.63 -2.16 -1.44", "Pt 1.83 3.19 0.03", "Se 3.68 2.06 1.31", "Se 1.68 0.93 -1.12", "Se 1.89 5.40 1.23", "Se 0.00 4.21 -1.36", "Se -5.54 -1.16 1.24", "Pt -3.67 -0.09 -0.02", "Se -1.95 -1.36 1.30", "Se -3.63 -2.16 -1.44", "Se -3.68 2.06 1.31", "Se -5.50 0.98 -1.39", "Pt -1.84 -3.32 -0.14", "Se 0.00 -4.36 1.13", "Se -1.80 -5.42 -1.55"], "deepest_minimum": ["Ir 0.11 0.00 0.00", "Se 1.81 -1.13 1.38", "Se 0.05 -2.13 -1.32", "Pt -1.82 3.18 0.00", "Se 0.05 2.13 1.32", "Se -1.80 1.04 -1.29", "Se -1.83 5.31 1.33", "Se -3.68 4.24 -1.32", "Pt 1.85 -3.22 0.02", "Pt 3.62 0.00 0.00", "Se 3.66 -2.13 -1.32", "Pt 1.85 3.22 -0.02", "Se 3.66 2.13 1.32", "Se 1.81 1.13 -1.38", "Se 1.85 5.34 1.32", "Se 0.00 4.27 -1.33", "Se -5.54 -1.06 1.32", "Pt -3.67 0.00 0.00", "Se -1.80 -1.04 1.29", "Se -3.67 -2.12 -1.33", "Se -3.67 2.12 1.33", "Se -5.54 1.06 -1.32", "Pt -1.82 -3.18 0.00", "Se 0.00 -4.27 1.33", "Se -1.83 -5.31 -1.33"], "top_of_the_path": ["Ir -0.41 0.16 1.32", "Se 1.74 -1.07 1.45", "Se -0.08 -0.20 -0.91", "Pt -1.74 3.16 0.01", "Se 0.18 2.47 1.51", "Se -1.99 1.14 -1.53", "Se -1.81 5.28 1.30", "Se -3.67 4.15 -1.26", "Pt 1.75 -3.21 0.12", "Pt 3.59 0.00 -0.01", "Se 3.53 -2.15 -1.29", "Pt 1.89 3.21 -0.11", "Se 3.69 2.14 1.27", "Se 1.98 1.18 -1.52", "Se 1.86 5.30 1.23", "Se -0.01 4.28 -1.41", "Se -5.51 -1.11 1.29", "Pt -3.63 -0.12 0.01", "Se -2.13 -1.48 1.56", "Se -3.66 -2.21 -1.38", "Se -3.05 1.73 1.59", "Se -5.47 1.02 -1.26", "Pt -1.87 -3.36 0.03", "Se -0.04 -4.34 1.34", "Se -1.78 -5.36 -1.41"]}, "notes_on_the_results": {"doubts": ["The finer k-mesh moved r²SCAN+rVV10's binding energy from 9.75 to 10.17 eV, so it probably depends on the cell's size too."]}, "run_times": ["relaxation with r²SCAN+rVV10 in our DFT code (3 atoms): 9 s on 8 vCPUs (AMD EPYC).", "starting structures, relaxed by the learned potential PET-MAD-S 1.6 (47 atoms): 36 s on 4 vCPUs (AMD EPYC).", "r²SCAN+rVV10 relaxations in our DFT code, with searches for lower electronic states, 37 runs (47 to 48 atoms): 65 to 554 s each on 16 vCPUs (AMD EPYC, Intel Xeon).", "a search for resting places and paths, by the learned potential PET-MAD-S 1.6 (48 atoms): 592 s on 8 vCPUs (AMD EPYC).", "r²SCAN+rVV10 climbing elastic band in our DFT code, with a search for lower electronic states at its top, 4 runs (48 atoms): 813 to 3,217 s each on 16 vCPUs (AMD EPYC).", "single points in our DFT code, with searches for lower electronic states, by r²SCAN+rVV10, rev-vdW-DF2, RPBE, 6 runs (1 to 48 atoms): 139 to 1,321 s each on 16 vCPUs (AMD EPYC, Intel Xeon).", "HSE06+rVV10 single point in our DFT code, started from r²SCAN+rVV10's, with searches for lower electronic states, 5 runs (1 to 48 atoms): 32 to 75 s each on one H200.", "HSE06+rVV10 single point in our DFT code, started from r²SCAN+rVV10's, with searches for lower electronic states (48 atoms): 27 s on one H100.", "single points in our DFT code, with searches for lower electronic states, by r²SCAN+rVV10 (47 atoms): 201 s on 16 vCPUs (AMD EPYC).", "r²SCAN+rVV10 relaxation of the solid metal in our DFT code (1 atoms): 9 s on 8 vCPUs (AMD EPYC)."]}